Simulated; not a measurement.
{"formula": "CaMg5Ga2", "space_group": "Immm", "property": "relaxed structure and formation energy", "method": {"name": "r²SCAN", "program": "dft", "known_error": "On alloys and other crystals with few anions or none in our tests, it missed measured formation enthalpies by 0.05 eV per atom and volumes by 1.5% on average. Its competing phases and elements may have used any of our builds. Put on one zero, their energies agreed within 0.13 meV per atom in nine of ten, but about one magnetic run in fifty ended in another state."}, "notes": ["A learned potential took the relaxation's first steps, and DFT finished it. No distortion of lower symmetry was looked for, except any that an order of spins or orbitals brings, so the crystal may be unstable against one.", "The hull is built from a list of measured and predicted phases of these elements, in the same method. Most of those were relaxed by a learned potential and then loosely by DFT, which in a few left the potential's cell as it was.", "The states at the Fermi level are averaged over about 0.1 eV.", "A label such as Mg1 counts that element's sites, in the structure's order.", "The formation energy is relative to fcc Ca, hcp Mg and α-Ga.", "Our list of phases has no other structure of this formula, so none was compared."], "structure": {"cell": {"a": 4.372, "b": 8.253, "c": 10.214}, "sites": [["Ca", "2a", 0, 0, 0], ["Mg", "2d", 0.5, 0, 0.5], ["Mg", "8l", 0, 0.1816, 0.3405], ["Ga", "4j", 0.5, 0, 0.2309]], "relaxed_in": "r²SCAN", "before_relaxation": {"source": "a calculated one from the Alexandria database", "space_group": "Immm", "cell": {"a": 4.429, "b": 8.306, "c": 10.181}, "sites": [["Ca", "2a", 0, 0, 0], ["Mg", "2d", 0.5, 0, 0.5], ["Mg", "8l", 0, 0.1813, 0.3417], ["Ga", "4j", 0.5, 0, 0.2293]]}}, "values": {"formation_energy_eV_per_atom": -0.214, "energy_above_hull_meV_per_atom": 13, "cohesive_energy_eV_per_atom": 2.25, "band_gap_eV": 0.0, "states_at_fermi_level_per_eV_per_atom": 0.35, "unenhanced_sommerfeld_coefficient_mJ_per_K2_per_mol_of_atoms": 0.82, "density_g_per_cm3": 2.71, "volume_Å3_per_atom": 23.03, "magnetic_order": "none", "dimensions_of_bonding": 3, "is_polar": false, "nearest_neighbours_Å": {"Mg–Ga": 2.73, "Ca–Ga": 3.22}, "neighbours": {"Ca": "4 Ga at 3.22 Å and 12 Mg at 3.79 Å", "Mg1": "2 Ga at 2.75 Å (180° apart) and 8 Mg at 3.11 Å", "Mg2": "3 Ga (1 at 2.73 and 2 at 2.88 Å), 6 Mg at 3.00 to 3.26 Å and 3 Ca at 3.79 Å [distorted cuboctahedron]", "Ga": "7 Mg (2 at 2.73, 1 at 2.75 and 4 at 2.88 Å) and 2 Ca at 3.22 Å"}, "lowest_mixture_of_other_formulas": [{"formula": "CaMg2Ga2", "space_group": "I4/mmm", "share_of_atoms": 0.625, "formation_energy_eV_per_atom": -0.363, "structure_is_from": "Alexandria"}, {"formula": "Mg", "share_of_atoms": 0.375}], "energy_above_that_mixture_meV_per_atom": 13}, "notes_on_the_results": {"notes": ["No moments survive from a start with parallel spins."]}, "run_times": {"relaxation_and_ground_state": ["The learned potential PET-MAD, first guess at the structure, which DFT may not use (8 atoms): 13 s on 4 vCPUs (AMD EPYC).", "r²SCAN single point, 4 runs (8 atoms): from 9 s (192 k-points, light settings) to 19 s (540 k-points) on 4 vCPUs (AMD EPYC), summing to 53 s.", "r²SCAN relaxation (8 atoms, 288 k-points, 6 steps): 9 s on 16 vCPUs (AMD EPYC).", "r²SCAN single point with band energies (8 atoms, 288 k-points, bands at 192 k-points): 6 s on 16 vCPUs (AMD EPYC).", "Together these used 8.4 vCPU-minutes."]}}